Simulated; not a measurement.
{"formula": "C9H5O5Re", "space_group": "P-1", "property": "spin–orbit splittings at the band edges", "method": {"name": "r²SCAN with spin–orbit coupling", "program": "dft", "known_error": "In our tests on 11 semiconductors with no atom heavier than tellurium, r²SCAN's split-off energies were typically 5% under the measured ones (in Carrier and Wei, arXiv:cond-mat/0403409), while its gaps are usually too narrow, and its spin splittings have had only one test against measurement (Sakano et al., arXiv:1205.3005)."}, "notes": ["The bands, and so the gap, were made self-consistent with spin–orbit coupling, with no atom moved.", "The crystal has an inversion, which with time reversal keeps every level twofold, so no band's spins are split.", "Coordinates of k are in the reciprocal axes of the conventional cell.", "The remaining notes are on the crystal's structure and ground state.", "In a crystal of molecules, the gap in r²SCAN+rVV10 was typically 35 to 45% narrower than by G₀W₀ in our tests."], "structure": {"cell": {"a": 6.764, "b": 7.819, "c": 9.328, "alpha": 80.36, "beta": 84.63, "gamma": 71.64}, "sites": [["Re", "2i", 0.1969, 0.4221, 0.2645], ["H", "2i", 0.0855, 0.0224, 0.8858], ["H", "2i", 0.0603, 0.1195, 0.4495], ["H", "2i", 0.3635, 0.213, 0.5536], ["H", "2i", 0.3505, 0.7635, 0.664], ["H", "2i", 0.4781, 0.8421, 0.9034], ["C", "2i", 0.0986, 0.4665, 0.7353], ["C", "2i", 0.1404, 0.0651, 0.1362], ["C", "2i", 0.1971, 0.1399, 0.3892], ["C", "2i", 0.2261, 0.5624, 0.0807], ["C", "2i", 0.2316, 0.6067, 0.3595], ["C", "2i", 0.2504, 0.1212, 0.2386], ["C", "2i", 0.3561, 0.1894, 0.4438], ["C", "2i", 0.4426, 0.1617, 0.2022], ["C", "2i", 0.491, 0.7978, 0.6718], ["O", "2i", 0.0157, 0.9924, 0.8055], ["O", "2i", 0.1969, 0.0696, 0.0063], ["O", "2i", 0.2526, 0.6415, 0.968], ["O", "2i", 0.278, 0.4045, 0.7342], ["O", "2i", 0.2633, 0.7103, 0.4225]], "relaxed_in": "r²SCAN+rVV10", "starting_structure": "a measured one from the Crystallography Open Database"}, "values": {"r²SCAN_gap_without_the_coupling_eV": 3.54, "r²SCAN_gap_with_the_coupling_eV": 3.45, "valence_top_at": "zone-boundary point k = (0, 0, 0.5)", "conduction_bottom_at": "zone-boundary point k = (0.5, 0.5, 0.5)", "valence_spin_splitting_meV": 0, "valence_spin_splitting_coefficient_α_eV_Å": 0, "conduction_spin_splitting_meV": 0, "conduction_spin_splitting_coefficient_α_eV_Å": 0}, "ground_state": {"method": "r²SCAN+rVV10", "program": "dft", "energy_above_hull_meV_per_atom": 240, "magnetic_order": "none"}, "notes_on_the_results": {"notes": ["Without the coupling, the valence edge at the zone-boundary point k = (0, 0, 0.5) has three levels within 156 meV. With it, the second pair of levels there lies 135 meV lower than the first, and the third 245 meV lower. The closest fit to one threefold level has a split-off energy of 142 meV. That doesn't count as a value, since without the coupling another level lies only 58 meV beyond them, and may be among those pairs.", "Without the coupling, the conduction edge isn't a threefold level that lies clear of the other bands, so it gets no split-off energy.", "The remaining notes are on the crystal's structure and ground state.", "Its volume ends 6% smaller than in the measured structure from which it began. The calculation leaves out thermal and zero-point expansion."]}, "run_times": {"this_property": ["r²SCAN single point, 2 runs (40 atoms): 11 s (24 k-points) and 15 s (90 k-points) on 16 vCPUs.", "r²SCAN single point with band energies, 3 runs (40 atoms, 24 k-points): from 8 s (bands at 38 k-points) to 23 s (bands at 108 k-points) on 16 vCPUs (AMD EPYC), summing to 43 s.", "r²SCAN+SOC single point with band energies (40 atoms, 24 k-points, with a search for the band edges over many further k-points): 40 s on 16 vCPUs (Intel Xeon).", "Together these used 29 vCPU-minutes."]}}